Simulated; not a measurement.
{"formula": "Ba2SrTeO6", "space_group": "R-3", "property": "large polarons", "method": {"name": "r²SCAN, by Fröhlich's model and Feynman's solution of it, from the band masses, the Born charges and the vibrations at Γ", "program": "dft", "known_error": "In our tests on six simple semiconductors and halides, the electrons' coupling lay within 20% of the value that follows from measurements in five (listed by Devreese, arXiv:cond-mat/0004497) and was half of it in CuCl (whose measured phonon we took from memory), and holes, edges of d or f bands and compounds of Pb, Bi or Po weren't tested."}, "notes": ["Spin–orbit coupling is left out. Where the edge is made of the p, d or f levels of Te, it can change a mass severalfold, and the other values change with the mass.", "Masses are in electron masses, at the polar phonons' energy from each band edge, and α is the Fröhlich coupling. The model leaves out short-range forces, which can trap a carrier whatever its α.", "Here k is in the reciprocal vectors of the cell that is given.", "The remaining notes are on the crystal's structure and ground state.", "The gap in r²SCAN is typically 20 to 30% too narrow, by our tests."], "structure": {"cell": {"a": 6.113, "c": 14.745}, "sites": [["Ba", "6c", 0, 0, 0.2516], ["Sr", "3a", 0, 0, 0], ["Te", "3b", 0, 0, 0.5], ["O", "18f", 0.0399, 0.4721, 0.2422]], "relaxed_in": "r²SCAN", "starting_structure": "a calculated one from the Materials Project"}, "values": {"electron_frohlich_coupling": 2.61, "electron_polaron_binding_meV": 129, "electron_polaron_mass_m_e": 0.81, "hole_frohlich_coupling": 7.56, "hole_polaron_binding_meV": null, "hole_polaron_mass_m_e": null, "mean_longitudinal_polar_phonon_meV": 48}, "ground_state": {"method": "r²SCAN", "program": "dft", "energy_above_hull_meV_per_atom": 0, "magnetic_order": "none"}, "notes_on_the_results": {"notes": ["ε∞ is 3.63 and ε₀ is 16.5, and 1/ε∞ − 1/ε₀, as a mean over directions, is 0.214. The longitudinal polar modes that screen most lie between 17 and 88 meV. One mean stands for them only roughly.", "Electrons, at Γ: the conductivity mass is 0.48, and α uses ⟨√m⟩² = 0.48. Summed over the polar modes, α is 2.61, and with a mean phonon of 48 meV the length √(ħ/2mω) is 12.9 Å. The polaron is bound by 129 meV, and its mass is 0.81.", "Holes, at the zone-boundary point k = (0, 0.5, 1): the conductivity mass is 3.6, and α uses ⟨√m⟩² = 4.0. Summed over the polar modes, α is 7.56, and with a mean phonon of 48 meV the length √(ħ/2mω) is 4.5 Å. The polaron is bound by 429 meV, and its mass is 170. With the band's anisotropy, the coupling is taken to add to the polaron's mass as α = 8.55 would in a round band. By direction and band, the masses run from about 2.5 to 11 or more, so one mass stands for them only roughly. The polaron's binding and mass count as no value, since so strongly coupled a carrier may well trap itself and hop, which a large polaron's model doesn't describe. Another valley, 0.07 eV further from the gap, is left out."]}, "run_times": {"this_property": ["r²SCAN DFPT Γ-point phonons, permittivity and Born charges with their ground state (10 atoms, 4×4×4 k-mesh, 4×4×4 k-mesh for the field's response in a reduced basis): 87 s on 16 vCPUs (AMD EPYC).", "r²SCAN single point with band energies, 4 runs (10 atoms, 4×4×4 k-mesh): from 5 s (bands at 22 k-points) to 13 s (bands at 77 k-points) on 4 vCPUs, summing to 32 s.", "r²SCAN single point with band energies (10 atoms, 4×4×4 k-mesh, bands at 189 k-points): 6 s on 16 vCPUs (AMD EPYC).", "Together these used 27 vCPU-minutes."]}}